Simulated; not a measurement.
{"material": "amorphous Si₇₆Y₁₇B₇ oxide", "family": "silicate glasses and oxynitrides", "design": {"base": "Si", "second": "Y", "second_percent": 17, "third": "B", "third_percent": 7, "fourth": null, "fourth_percent": 0, "nitrogen": 0}, "nominal_atomic_percent": {"B": 2.43, "O": 65.28, "Si": 26.39, "Y": 5.9}, "method": "One cell of this glass, which learned potentials quenched from the melt and DFT then relaxed. One cell's values scatter about the glass's. Springs kept the hot anions from pairing. So fast a quench leaves more disorder than a real glass has, and the composition may really crystallise or unmix. VASP then calculated the cells in r²SCAN+rVV10 at one k-point, without spin. A cell counts as relaxed if no force is over 0.15 eV/Å. A learned potential proposes how the ions follow a strain or a field, and directions in which it slides are pinned. That can leave one cell's modulus a fifth too high. The moduli are Voigt's averages, an upper bound. Neighbours are counted within 1.32 times the cation's usual distance to its three nearest anions, and their means are over the cations. The mean bond length averages each kind of bond's median. The formation energy is from the elements' crystals and molecules, whose runs had their own cutoff and k-meshes, with no correction. The electrons' responses are plain r²SCAN's. The spectrum is of independent electrons on a finer mesh, with the empty bands raised by HSE06's shift. Tauc's line is fitted where α is 30,000 to 200,000 per cm, and no gap is given where it ends well below the cells' lowest transitions. The index is at 633 nm, from ε∞ in a finite field, with that spectrum's dispersion.", "check_against_measurements": {"summary": "Against measurements on dense films and bulk glasses of oxides and oxynitrides, this method's mean error, and its root-mean-square error in a change, were: density 1% low and 5% (45 cases); Young's modulus 18% low and 21% (29 cases); index 1% high and 3% (34 cases); dielectric constant κ 3% low and 37% (76 cases); Tauc gap 13% low and 23% (31 cases, and 1 with no value). Over amorphous materials of all sorts, they were 1% high and 2% for 50 bond lengths, and 1% high and 13% for 53 coordination numbers. No formation energy or thermal conductivity was compared.", "properties": {"density": {"bar": "met", "least_change_taken_as_resolved": "12%"}, "Young's modulus": {"bar": "missed, with an error in a change of 21% (23% among films), against a bar of 11% and 64% for predicting no change", "least_change_taken_as_resolved": "26%"}, "refractive index": {"bar": "missed, with an error in a change of 4.1% among films, against a bar of 3.5% and 19% for predicting no change", "least_change_taken_as_resolved": "7%"}, "dielectric constant κ": {"bar": "missed, with an error in a change of 37% (45% among films), against a bar of 15% and 90% for predicting no change", "least_change_taken_as_resolved": "57%"}, "Tauc gap": {"bar": "missed, with an error in a change of 23%, against a bar of 9% and 39% for predicting no change", "least_change_taken_as_resolved": "26%"}, "mean bond length": {"bar": "missed, with an error in a change of 2.7% among films, against a bar of 2% and 22% for predicting no change", "least_change_taken_as_resolved": "4%"}, "mean coordination number": {"bar": "missed, with an error in a change of 13% (15% among films), against a bar of 10% and 69% for predicting no change", "least_change_taken_as_resolved": "17%"}}}, "caution": "Some of these results are doubtful; see the notes after them.", "atoms_in_the_cell": {"B": 2, "O": 64, "Si": 26, "Y": 6}, "density_g_per_cm3": 2.875, "youngs_modulus_gpa": 77.739, "mean_coordination": 4.294, "mean_bond_length_angstrom": 1.77, "formation_energy_ev_per_atom": -3.092, "static_dielectric_constant": 5.708, "refractive_index": 1.582, "tauc_gap_ev": 6.508, "bulk_modulus_gpa": 50.112, "shear_modulus_gpa": 31.31, "electronic_dielectric_constant": 2.469, "hse06_gap_between_levels_at_gamma_ev": 5.886, "failures": [], "structure_from_the_learned_potential": {"cubic_cell_side_angstrom": 11.032, "positions_angstrom": {"B": [[10.197, 10.231, 6.765], [6.232, 10.587, 10.063]], "O": [[7.725, 8.115, 8.536], [5.267, 3.036, 4.279], [2.049, 3.665, 10.784], [5.454, 3.194, 9.457], [5.974, 1.248, 7.534], [7.324, 10.153, 6.811], [5.21, 6.824, 1.361], [8.157, 7.63, 5.331], [5.48, 7.798, 5.54], [10.696, 5.25, 6.56], [9.934, 1.693, 8.807], [6.682, 6.39, 10.166], [9.282, 6.38, 9.865], [1.515, 3.925, 2.432], [7.611, 5.725, 7.794], [1.687, 9.051, 9.012], [7.797, 7.186, 1.445], [6.474, 0.797, 4.945], [0.04, 0.221, 6.832], [9.912, 9.682, 5.539], [10.195, 5.595, 1.28], [4.158, 0.695, 3.713], [1.214, 2.398, 7.529], [1.699, 5.882, 4.951], [4.792, 10.284, 6.316], [6.701, 4.773, 1.255], [3.543, 2.962, 6.331], [6.002, 3.909, 6.72], [1.105, 0.529, 9.272], [6.701, 5.989, 3.831], [3.287, 8.323, 6.958], [10.623, 2.693, 5.402], [2.724, 4.253, 8.475], [2.912, 6.44, 2.216], [4.303, 9.948, 1.874], [1.812, 1.619, 1.436], [7.415, 10.517, 9.406], [3.977, 3.332, 1.624], [1.919, 10.507, 2.866], [3.339, 8.215, 0.199], [9.842, 3.889, 10.284], [9.02, 2.854, 2.554], [10.226, 4.772, 4.018], [3.565, 5.569, 10.838], [9.592, 9.826, 7.936], [2.65, 6.596, 8.878], [6.372, 1.554, 2.349], [5.623, 9.515, 10.648], [8.058, 2.087, 10.785], [6.708, 8.588, 3.38], [4.303, 5.199, 5.095], [10.748, 7.319, 4.788], [9.296, 8.545, 3.143], [0.862, 7.494, 7.115], [5.58, 0.784, 10.116], [3.562, 1.655, 8.523], [7.907, 9.939, 1.383], [3.238, 10.635, 10.504], [8.01, 3.271, 8.385], [3.554, 9.163, 4.357], [8.427, 4.117, 5.874], [10.632, 0.591, 2.238], [0.788, 5.71, 10.202], [0.909, 10.209, 0.402]], "Si": [[5.579, 1.493, 3.763], [10.323, 5.393, 10.679], [10.027, 4.155, 5.562], [3.492, 10.327, 3.23], [6.611, 6.328, 0.718], [4.147, 9.609, 0.31], [3.647, 6.779, 0.82], [8.958, 2.732, 9.577], [6.715, 7.444, 4.563], [0.591, 6.446, 5.932], [7.498, 4.234, 7.206], [8.013, 9.633, 8.181], [2.38, 3.177, 1.226], [9.497, 8.343, 4.751], [2.74, 2.842, 7.751], [2.321, 5.151, 9.786], [5.143, 1.775, 8.82], [1.723, 10.303, 10.004], [1.058, 0.177, 1.671], [2.162, 7.827, 8.041], [4.258, 8.842, 5.802], [0.278, 1.23, 8.096], [7.901, 8.646, 2.266], [6.134, 0.126, 6.388], [4.755, 3.817, 5.704], [7.888, 6.626, 9.087]], "Y": [[4.669, 5.108, 3.08], [11.003, 2.55, 3.329], [8.491, 0.965, 1.59], [0.891, 5.978, 2.979], [8.517, 4.926, 2.662], [5.849, 2.839, 0.445]]}}, "structure_relaxed_by_dft": {"cubic_cell_side_angstrom": 11.008, "positions_angstrom": {"B": [[10.217, 10.193, 6.756], [6.245, 10.562, 10.04]], "O": [[7.711, 8.115, 8.533], [5.255, 3.038, 4.269], [2.064, 3.638, 10.74], [5.437, 3.198, 9.447], [5.976, 1.264, 7.518], [7.349, 10.156, 6.804], [5.195, 6.833, 1.358], [8.14, 7.627, 5.331], [5.48, 7.776, 5.572], [10.663, 5.231, 6.557], [9.88, 1.674, 8.758], [6.672, 6.362, 10.147], [9.27, 6.365, 9.832], [1.483, 3.874, 2.404], [7.581, 5.735, 7.761], [1.659, 9.045, 8.977], [7.779, 7.193, 1.446], [6.478, 0.802, 4.93], [0.094, 0.202, 6.836], [9.923, 9.658, 5.528], [10.124, 5.555, 1.288], [4.156, 0.699, 3.7], [1.198, 2.412, 7.54], [1.676, 5.844, 4.91], [4.807, 10.266, 6.323], [6.682, 4.775, 1.279], [3.502, 2.951, 6.287], [5.948, 3.917, 6.712], [1.077, 0.549, 9.303], [6.68, 5.971, 3.841], [3.277, 8.317, 6.954], [10.552, 2.658, 5.438], [2.735, 4.256, 8.44], [2.886, 6.409, 2.186], [4.314, 9.931, 1.856], [1.851, 1.567, 1.385], [7.444, 10.512, 9.403], [3.963, 3.318, 1.629], [1.927, 10.462, 2.867], [3.325, 8.2, 0.181], [9.847, 3.877, 10.216], [8.995, 2.833, 2.581], [10.218, 4.732, 4.024], [3.591, 5.551, 10.796], [9.612, 9.785, 7.927], [2.612, 6.587, 8.863], [6.363, 1.565, 2.336], [5.622, 9.482, 10.6], [8.035, 2.111, 10.754], [6.674, 8.578, 3.389], [4.263, 5.203, 5.058], [10.702, 7.278, 4.76], [9.262, 8.561, 3.139], [0.857, 7.482, 7.069], [5.58, 0.781, 10.096], [3.558, 1.651, 8.492], [7.853, 9.943, 1.379], [3.237, 10.615, 10.462], [7.982, 3.281, 8.346], [3.586, 9.14, 4.349], [8.372, 4.133, 5.836], [10.615, 0.591, 2.227], [0.804, 5.696, 10.246], [0.919, 10.139, 0.419]], "Si": [[5.575, 1.499, 3.752], [10.295, 5.378, 10.665], [9.981, 4.135, 5.57], [3.507, 10.298, 3.221], [6.601, 6.328, 0.726], [4.148, 9.587, 0.291], [3.637, 6.765, 0.801], [8.929, 2.733, 9.532], [6.696, 7.428, 4.572], [0.579, 6.419, 5.902], [7.447, 4.245, 7.176], [8.03, 9.624, 8.174], [2.374, 3.138, 1.211], [9.479, 8.33, 4.738], [2.733, 2.84, 7.727], [2.326, 5.132, 9.766], [5.138, 1.774, 8.806], [1.712, 10.279, 9.989], [1.066, 0.156, 1.67], [2.141, 7.818, 8.017], [4.262, 8.827, 5.809], [0.276, 1.228, 8.094], [7.863, 8.648, 2.267], [6.147, 0.138, 6.378], [4.715, 3.823, 5.68], [7.87, 6.62, 9.062]], "Y": [[4.654, 5.093, 3.049], [10.979, 2.52, 3.372], [8.485, 0.974, 1.572], [0.87, 5.945, 2.936], [8.476, 4.895, 2.712], [5.835, 2.848, 0.454]]}}, "notes_on_the_results": {"known_limit": "Over the 6 cells of amorphous Si₇₆Y₁₇B₇ oxide, 2 of the 14 B atoms have only two neighbours. The learned potential's fast quench often leaves such atoms, so boron's coordination here, and the properties that depend on it, needn't be a real glass's."}, "run_times": ["melt and quench on the learned potential PET-MAD-S 1.6 (with VASP's single points, to correct its pressure), 6 runs (98 atoms): 6,956 to 8,759 s each on 4 vCPUs (AMD EPYC).", "r²SCAN+rVV10 relaxation in VASP, 6 runs (98 atoms): 244 to 967 s each on 16 vCPUs (AMD EPYC, Intel Xeon).", "r²SCAN response to a field in VASP, 4 runs (98 atoms): 1,229 to 2,014 s each on 16 vCPUs (AMD EPYC).", "r²SCAN+rVV10 force constants in VASP, 4 runs (98 atoms): 377 to 905 s each on 16 vCPUs (AMD EPYC, Intel Xeon).", "r²SCAN+rVV10 elastic constants in VASP, 6 runs (98 atoms): 681 to 2,600 s each on 16 vCPUs (AMD EPYC, Intel Xeon).", "HSE06 levels in VASP, 4 runs (98 atoms): 123 to 208 s each on 16 vCPUs (AMD EPYC, Intel Xeon).", "r²SCAN optical spectrum in VASP, 4 runs (98 atoms): 477 to 693 s each on 16 vCPUs (AMD EPYC, Intel Xeon).", "r²SCAN response to a field in VASP (again, by damped steps, as the Born charges had missed their sum rule) (98 atoms): 1,943 s on 16 vCPUs (AMD EPYC)."]}